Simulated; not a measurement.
{"what": "Modifying a surface, as before an etch: added HCl, on AlN(0001), with OH on three in four of the top Al atoms and H₂O on the rest", "coverage": "8 HCl molecules in the cell, which is 8.0 per nm², or 2/3 for each (1×1) cell of the unreconstructed face", "series": "The coverage changes, through 1, 2, 4, 6 and 8 in the cell.", "method": "Plane-wave PAW DFT in our DFT code, with a smooth cutoff centred on 570 eV, a Γ-centred 2×2 mesh, a dipole correction, and Gaussian smearing of 0.02 eV, extrapolated to zero. Slabs and gases were relaxed in r²SCAN+rVV10. RPBE, rev-vdW-DF2 and HSE06 are single points on the r²SCAN+rVV10 structures and lattice, and of those only rev-vdW-DF2 has dispersion. The cell keeps the untreated lattice, so a modified layer can be strained. Energies have no zero-point, thermal or spin–orbit terms, and none is a barrier. Each slab's energy had a search for lower electronic states, spin-polarised ones included (a lighter one in HSE06). Each gas is the lowest of a few shapes, in each functional's own lowest spin, which needn't be the measured ground state.", "starting_surface": "Al₄₈H₂₄N₄₈O₁₂, over 100.1 Å². The slab was cut from the bulk crystal, with 4 bilayers, and H on three in four of the back's N atoms, which fills its bands. The lowest 2 bilayers and those H are held. The top's arrangement is the lowest in DFT of several that annealing with the learned potential PET-MAD-S proposed. The slab is undoped, so the field of the crystal's spontaneous polarisation isn't screened by carriers. Its lowest empty level lies at its back, which narrows its gap and can take an adsorbate's electron.", "search": "Basin hopping with short anneals, on the learned potentials PET-MAD-XS and PET-MAD-S (1.6), which have no spin, tried 14,168 structures, with the added atoms on the surface, in its bonds and beneath it. From the lowest, 200 more were tried on another learned potential. The lowest structures at a neighbouring coverage (after a further search) and with other added elements were also tried here, first on a learned potential. The structure shown was missed by this coverage's own search, and found by a further search from a neighbouring coverage's lowest. The surface's own atoms could move, but none was added or lost. A structure didn't count if a molecule had come off (but for a hydride that hydrogen bonds hold), if two like added atoms had bonded, if one lay among the held atoms, or if it stood over 6 Å above the starting top. DFT calculated 24 of them and relaxed 20, with PET-MAD-S choosing the optimiser's steps. The lowest in this cell needn't be the real surface's form, nor one that it can reach.", "known_errors": "This surface's values haven't been checked against measurements. On elemental metals, r²SCAN+rVV10 overbound 14 measured adatoms by a mean 12% of their bonds (0.41 eV), and RPBE erred by 5%. Against nine measured enthalpies of reactions among main-group gases, the bare electronic energies were off by a mean 2% (0.16 eV) in r²SCAN+rVV10, 8% in RPBE, 5% in rev-vdW-DF2 and 2% in HSE06. Against four of tungsten's fluorides, which also lack spin–orbit coupling, r²SCAN+rVV10 overbound by a mean 7% (0.9 eV). Removal energies haven't been checked against measurements, and aren't etch rates. They can jump by several eV between coverages, with how well the hole heals. Of about 1,600 whose remaining atoms another calculation also reached, a fifth were over 10% lower with the rest in its lowest known form. RPBE's removal energies can be far below the others'. In one test each on Si, TiN and HfO₂, relaxing the slabs in RPBE at its own volume raised them by 1, 5 and 19% (up to 0.65 eV), which closed under a fifth of that difference. A second search, twice as hard and from another seed, ended over 0.05 eV a cell above or below the first in 3 of 78 plain overlayers, and in 33 of 76 rebuilt layers. Those 33 differed by a median 3% of the mean reaction energy (0.04 eV), and four by over 10%. On the same structures and one k-point, VASP differed from our DFT code by a mean 0.7% in both 173 reaction energies (0.01 eV) and 100 removal energies (0.03 eV). Lower structures can still have been missed. A rebuilt layer's shift of levels depends on the structure that its search ended in, which all the methods share. In 76 such layers a second search moved it by a mean 22% (0.24 eV) in r²SCAN+rVV10, and by up to 2 eV, with a change of sign. It moved 78 plain overlayers' shifts by a mean 4%, and seven of those by 0.05 to 0.5 eV.", "lowest_structure_in_r²SCAN+rVV10": "Back bonds broken in the cell: 9. Added atoms that lie beneath a neighbour, other than H on N, O or a halogen: 0. Atoms other than H, N, O, S and halogens that lie over 1.2 Å from the starting places that they best match: 3 Al (up to 4.6 Å; 3 lifted by over 1.5 Å, and at most 2.7). Still whole: 0 of the 8 HCl. New bonds to the starting surface's terminal groups aren't counted, though those can take part. Formed, and still on the surface: 1 H₂O and 1 H₃O⁺.", "reaction_energies_eV (negative is downhill)": [{"reaction": "HCl(g) → HCl(surface, split or whole)", "methods_on_its_sign": "they agree"}], "taking_off_an_atom": {"about": "The energy to take one atom of the surface into the gas, alone or with ligands from within 5 Å. PET-MAD-S ranked up to 12 unlike atoms that have enough within that reach, mostly with only their own and the nearest others, and DFT relaxed what the easiest of those left behind. That had no further search, so each value is an upper bound on its reaction's energy in this cell. A lone atom was taken from a modified site. Bonds and moves are net changes, since a like atom can drop into the hole. Only these products were tried.", "from_this_surface": [{"leaves_as": "AlCl₃(g)", "its_unpaired_electrons_in_r²SCAN+rVV10": 0, "energy_eV": {"RPBE": 0.8, "rev-vdW-DF2": 2.88, "HSE06": 2.1}, "methods_on_the_sign": "they agree", "bonds_cut": {"Al–O": 4}, "its_ligands": "It had 1 of its 3 ligands, and took 2 from other atoms.", "atoms_tried": 3, "largest_move_of_the_rest_Å": 5.07}, {"leaves_as": "NH₃(g)", "its_unpaired_electrons_in_r²SCAN+rVV10": 0, "energy_eV": {"RPBE": 0.39, "rev-vdW-DF2": 1.28, "HSE06": 1.06}, "methods_on_the_sign": "they agree", "bonds_cut": {"Al–N": 4, "O–H": 3}, "net_bonds_gained_by_the_rest": {"Al–O": 2, "Al–Cl": 2}, "its_ligands": "It had none of its 3 ligands, and took 3 from other atoms.", "atoms_tried": 9, "largest_move_of_the_rest_Å": 3.32}]}, "the_modified_layer": {"about": "All in r²SCAN+rVV10, as means over each group. For the surface's own atoms, two numbers are the values before and after the modification. Bonds are judged by distance. A back bond joins two of the starting surface's atoms, other than H and terminal groups, and counts as broken once it's 25% longer or another atom has gone into it. ICOHP (more negative for a stronger covalent bond, and not a bond energy) and the bond order ICOBI come from our DFT code's own, still provisional projection, and compare only between bonds of the same elements. Bader's charges are left out where their basins are in doubt. Löwdin's depend on the projection, and show only trends. The starting surface already has atoms like the added ones, so which count as added, here and in the structure, goes only by matching their places, and differs from the net change. That also counts any contact that has only slipped across our limit for a bond, with hardly a move.", "added_atoms": [{"atoms": "5 Cl, bonded to 1 Al", "height_over_those_Å": 1.68, "Bader_charge_e": -0.82, "Löwdin_charge_e": -0.3, "Cl–Al": {"length_Å": 2.148, "ICOHP_eV": -6.95, "ICOBI": 0.79}}, {"atoms": "3 Cl, held by hydrogen bonds alone", "Bader_charge_e": -0.71, "Löwdin_charge_e": -0.5}, {"atoms": "5 H, bonded to 1 N", "height_over_those_Å": 0.4, "Bader_charge_e": 0.39, "Löwdin_charge_e": 0.3, "H–N": {"length_Å": 1.024, "ICOHP_eV": -9.06, "ICOBI": 0.82}}, {"atoms": "3 H, bonded to 1 O", "height_over_those_Å": 0.18, "Bader_charge_e": 0.65, "Löwdin_charge_e": 0.42, "H–O": {"length_Å": 0.986, "ICOHP_eV": -8.81, "ICOBI": 0.72}}], "net_change_in_the_count_of_H_atoms, by_their_bonds_to_atoms_other_than_H": {"H on N": 7, "H on O": 1}, "lowest_and_highest_added_atom_over_the_starting_top_Å": [-2.62, 3.68], "mean_distance_to_the_nearest_like_added_atom_Å": {"H": 2.65, "Cl": 3.57}, "the_surface's_atoms": [{"atoms": "2 Al, bonded to 1 Cl of the added atoms", "rise_Å": 0.07, "Bader_charge_e": [2.52, 2.5], "change_of_Löwdin_charge_e": -0.12, "back_bonds_an_atom": {"before": 3.0, "kept": 3.0}, "kept_back_bonds": {"to": "N", "length_Å": [1.884, 1.88], "ICOHP_eV": [-5.72, -5.5], "ICOBI": [0.618, 0.601]}}, {"atoms": "3 lifted Al, bonded to 1 Cl of the added atoms", "rise_Å": 2.58, "Bader_charge_e": [2.52, 2.57], "change_of_Löwdin_charge_e": 0.06, "back_bonds_an_atom": {"before": 3.0, "kept": 0.0, "broken": 3.0}}, {"atoms": "5 N, bonded to 1 H of the added atoms", "rise_Å": -0.04, "Bader_charge_e": [-2.49, -2.07], "change_of_Löwdin_charge_e": 0.07, "back_bonds_an_atom": {"before": 4.0, "kept": 2.8, "broken": 1.2}, "kept_back_bonds": {"to": "Al", "length_Å": [1.888, 1.869], "ICOHP_eV": [-5.73, -5.81], "ICOBI": [0.618, 0.61]}}, {"atoms": "3 lifted O, bonded to 1 H of the added atoms", "rise_Å": 2.97, "Bader_charge_e": [-1.42, -1.28], "change_of_Löwdin_charge_e": 0.12}], "broken_back_bonds_in_the_cell": 9, "held_by_hydrogen_bonds_alone": {"H₂O": 1, "H₃O⁺": 1, "Cl⁻": 3}}, "levels_eV": {"about": "The edges are the highest filled and lowest empty levels on the mesh, from the vacuum over the top face. The whole slab's are often states of its untreated back, so the upper half's take only levels with a third or more of their weight above about the starting slab's middle, and can jump by 1 eV or more as a level crosses that share. They are a thin slab's, which may be surface states, and aren't the bulk's ionisation energy or electron affinity.", "edges": {"r²SCAN+rVV10": {"before": {"whole_slab": [-6.9, -3.38], "upper_half": [-6.9, -1.67]}, "after": {"whole_slab": [-7.33, -4.9], "upper_half": [-7.33, -2.98]}}, "HSE06": {"before": {"whole_slab": [-7.54, -3.5], "upper_half": [-7.54, -1.61]}, "after": {"whole_slab": [-8.0, -5.04], "upper_half": [-8.0, "none near the gap"]}}}, "rise_of_the_vacuum_level_over_the_held_atoms'_potential": {"RPBE": 1.51, "rev-vdW-DF2": 1.45, "HSE06": 1.54}}, "other_structures": {"others_that_r²SCAN+rVV10_relaxed_to_within_0.01_to_0.2_eV_a_cell": 2, "some_with_other_sites_or_bonds (which needn't be the next lowest)": [{"r²SCAN+rVV10_energy_above_this_one_eV_a_cell": 1.31, "added_atoms": "5 H bonded to 1 O; 3 Cl bonded to 1 Al; 3 H bonded to 1 N; 2 Cl bonded to 1 Al, with at least one of those over 0.6 Å above it; 2 Cl held by hydrogen bonds alone; 1 Cl bonded to 2 Al, with at least one of those over 0.6 Å above it. Broken bonds of the surface's own: 6."}, {"r²SCAN+rVV10_energy_above_this_one_eV_a_cell": 1.4, "added_atoms": "4 H bonded to 1 N; 4 H bonded to 1 O; 3 Cl bonded to 1 Al; 2 Cl bonded to 1 Al, with at least one of those over 0.6 Å above it; 2 Cl held by hydrogen bonds alone; 1 Cl bonded to 2 Al, with at least one of those over 0.6 Å above it. Broken bonds of the surface's own: 6."}, {"r²SCAN+rVV10_energy_above_this_one_eV_a_cell": 3.58, "added_atoms": "8 H bonded to 1 O; 4 Cl bonded to 1 Al; 4 Cl held by hydrogen bonds alone. Broken bonds of the surface's own: 0."}]}, "structure": {"about": "Relaxed in r²SCAN+rVV10, in Cartesian Å, and without its 57 deepest atoms.", "cell": [[10.752, 0.0, 0.0], [-5.376, 9.311, 0.0], [0.0, 0.0, 31.0]], "added": ["Cl -0.24 8.42 17.05", "H 4.87 2.02 16.06", "H 6.96 1.36 16.06", "H -1.22 5.40 15.80", "Cl 2.45 2.30 15.73", "Cl -1.91 3.32 15.66", "Cl 4.71 9.27 15.07", "Cl 1.81 5.88 13.72", "Cl 4.75 4.45 13.42", "Cl -3.53 6.46 13.26", "Cl 7.12 0.09 13.25", "H 3.00 5.75 10.94", "H 3.91 3.84 10.85", "H 1.39 7.06 10.78", "H 5.44 4.84 10.78", "H -1.23 3.76 10.75"], "others": ["H 1.47 9.20 16.67", "O 7.51 0.64 16.52", "H -0.60 6.92 16.04", "H 8.32 0.37 15.97", "O 5.67 2.14 15.52", "H -1.47 9.03 15.50", "O -0.88 6.21 15.36", "H 5.57 3.03 15.14", "O -1.90 9.10 14.62", "H -1.43 8.49 13.96", "Al 2.76 1.36 13.83", "H 4.43 8.09 13.66", "Al -0.32 6.11 13.64", "H 9.94 1.16 13.56", "Al -1.75 3.34 13.53", "H 2.05 3.61 13.37", "H 5.12 1.22 13.35", "H -3.70 8.63 13.27", "H 6.55 3.74 13.21", "H 4.46 6.53 13.16", "O -0.93 4.69 12.91", "O 1.97 2.77 12.86", "O -0.76 7.59 12.85", "O 4.37 7.47 12.85", "O -1.00 1.86 12.84", "O 4.33 1.47 12.84", "O 7.35 3.27 12.82", "O 1.75 0.18 12.81", "Al -0.88 7.80 11.15", "Al -3.58 6.28 11.11", "H 0.60 5.16 11.11", "Al 1.76 3.05 11.10", "Al 7.20 0.03 11.10", "Al -0.86 1.53 11.08", "Al 4.49 1.53 11.06", "Al 4.46 7.71 11.06", "Al 7.16 3.11 11.05", "Al 1.79 0.00 11.01", "H -1.37 5.54 10.90", "N 8.98 0.00 10.51", "N 6.28 1.57 10.48", "N -4.49 7.78 10.47", "N -1.79 9.31 10.46", "N 0.89 1.52 10.45", "N 6.40 4.70 10.44", "N 0.87 7.87 10.43", "N -1.83 6.33 10.43", "N 3.54 2.98 10.42", "N 0.95 4.50 10.42", "N 8.91 3.00 10.42", "N 3.70 6.24 10.38", "Al 0.89 4.67 8.62", "Al 3.59 9.30 8.59", "Al 3.57 6.18 8.59", "Al 6.26 7.76 8.57", "Al 0.90 1.56 8.57", "Al 6.27 1.56 8.57", "Al -1.79 9.30 8.57", "Al 0.91 7.75 8.55", "Al -1.78 6.21 8.55", "Al 6.27 4.67 8.55", "Al 3.58 3.11 8.54", "Al -1.78 3.10 8.53", "N 7.18 0.01 7.96", "N 1.79 0.00 7.96", "N 4.48 1.55 7.96", "N 4.48 7.75 7.96", "N 7.16 3.11 7.96", "N -0.90 4.66 7.95", "N 9.86 1.54 7.95", "N -3.58 6.22 7.95", "N 1.78 3.10 7.95", "N -0.89 7.76 7.95", "N 4.49 4.64 7.94", "N 1.78 6.21 7.94"]}, "run_times": ["r²SCAN+rVV10 relaxation of the starting surface in our DFT code, with other functionals' single points (132 atoms): 369 s on 16 vCPUs (AMD EPYC).", "r²SCAN+rVV10 relaxations of a gas in our DFT code, with other functionals' single points, 3 runs (2 to 4 atoms): 56 to 291 s each on 8 vCPUs (AMD EPYC).", "r²SCAN+rVV10 relaxations with the treatment undone, in our DFT code (132 atoms): 114 s on 16 vCPUs (Intel Xeon 6975P-C).", "HSE06 single points in our DFT code, from r²SCAN+rVV10's states, 2 runs (132 to 148 atoms): 39 to 82 s each on one H100.", "basin hopping on the learned potentials PET-MAD-XS and PET-MAD-S (1.6), 3 runs (148 atoms): 5,281 to 7,545 s each on 16 vCPUs (AMD EPYC, Intel Xeon).", "random changes to structures, with no calculation: 13 s on 4 vCPUs (AMD EPYC).", "relaxations with a learned potential, and not DFT, 3 runs (148 atoms): 3 to 53 s each on one shared H100.", "r²SCAN+rVV10 relaxations of a coverage's candidates in our DFT code, with other functionals' single points, 2 runs (148 atoms): 1,131 to 3,583 s each on 16 vCPUs (Intel Xeon, Intel Xeon 6975P-C).", "r²SCAN+rVV10 relaxations of the surfaces that products leave behind, in our DFT code, with other functionals' single points (144 atoms): 1,281 s on 16 vCPUs (AMD EPYC 9755)."]}